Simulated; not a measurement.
{"formula": "CePdTl", "space_group": "P-62m", "property": "plasma frequency and Fermi velocity", "method": {"name": "r²SCAN", "program": "The DFT code and BoltzTraP2 26.3.1", "known_error": "In our tests on 28 metals, its plasma frequencies missed the measured ones by 13% in the median and were mostly too high, most of all in the magnets Fe and FeSn, at 1.7 and 2.6 times the measured."}, "notes": ["BoltzTraP2 interpolated the bands from 1836 irreducible k-points. The sums over the Fermi surface are at 300 K, without spin–orbit coupling. The plasma frequency is Drude's, unscreened. All electrons are taken to have one mean free path λ, which isn't calculated. Correlations that make electrons heavier are left out.", "These are the figures of the magnetic order that is given, and can change much with that order.", "Where Ce's 4f states lie at the Fermi level, their correlation can make the real velocity and plasma frequency far lower.", "The remaining notes are on the crystal's structure and ground state.", "r²SCAN leaves the 4f electron of trivalent Ce at the Fermi level, which can make an insulator a metal. A partly filled 4f shell has several states in r²SCAN, and a calculation can end in one that is up to 0.1 eV per atom above the lowest.", "r²SCAN can give a metal moments that are too large, or that the real one lacks, and can choose the wrong order."], "caution": "The crystal's structure or ground state is in some doubt; see the notes after the results.", "structure": {"cell": {"a": 7.914, "c": 3.966}, "sites": [["Ce", "3f", 0.4079, 0, 0], ["Pd", "1a", 0, 0, 0], ["Pd", "2d", "1/3", "2/3", 0.5], ["Tl", "3g", 0.7401, 0, 0.5]], "relaxed_in": "r²SCAN", "starting_structure": "a measured one from the Crystallography Open Database"}, "values": {"plasma_frequency_eV": 2.34, "rms_fermi_velocity_1e5_m_per_s": 2.44, "resistivity_times_mean_free_path_1e-16_ohm_m2": 24.7, "lowest_plasma_frequency_eV": 2.08, "highest_plasma_frequency_eV": 2.8, "resistivity_times_mean_free_path_along_best_axis_1e-16_ohm_m2": 17.0, "resistivity_times_mean_free_path_along_worst_axis_1e-16_ohm_m2": 31.8}, "ground_state": {"method": "r²SCAN", "program": "dft", "energy_above_hull_meV_per_atom": 0, "magnetic_order": "antiferromagnetic", "kind_of_order_is_decided_in_this_method": false}, "notes_on_the_results": {"notes": ["The plasma frequency is 2.08 eV in the ab plane and 2.80 along c, with a root mean square of 2.34. On their own k-mesh, these sums have 0.84 states per eV and atom at the Fermi level.", "The resistivity times λ is 31.8 × 10⁻¹⁶ Ω m² in the ab plane and 17.0 along c, with a harmonic mean of 24.7.", "The remaining notes are on the crystal's structure and ground state.", "Learned potentials relaxed some other structures of this formula and put them higher, and DFT didn't calculate them, so one may still be lower.", "The magnetic order is undecided, since the lowest states are too close to rank with confidence.", "Spin–orbit coupling takes the ground state's density of states at the Fermi level from 0.86 to 1.25 per eV per atom. So large a change may come from a sharp peak, and is then unreliable."]}, "run_times": {"this_property": ["r²SCAN single point with band energies, 27 runs (18 atoms, 7×7×7 k-mesh, spin-polarised): from 3.5 min (bands at 28 k-points) to 45 min (bands at 367 k-points) on 16 vCPUs, summing to 6.5 h.", "BoltzTraP2, band interpolation and Boltzmann transport, 6 runs (18 atoms): from 4 s (26 bands, 133 irreducible k-points) to 50 s (26 bands, 1,836 irreducible k-points) on 4 vCPUs, summing to 81 s.", "Together these used 105 vCPU-hours."]}}